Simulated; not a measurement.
{"formula": "In4GaSn", "space_group": "P4/mmm", "property": "Bader charges", "method": {"name": "r²SCAN, with Bader's analysis of the density", "program": "our DFT code", "known_error": "In our tests on over 100 crystals, our DFT code's and VASP's mean charges of an element differed by 0.01 e in the median, and by about 0.3 e at most, in perchlorates, where our DFT code's match a calculation with all the electrons."}, "notes": ["A Bader charge is not an oxidation state: in a salt it's usually smaller, and in an alloy it also counts how the atoms share the space.", "Our own script averages the atoms' charges, and gives any maximum of the density on a bond between two like atoms of a non-metal or metalloid to those atoms.", "Electrons between the atoms, as in an electride, count as an atom's unless the density has a maximum there.", "The values leave out spin–orbit coupling.", "The remaining notes are on the crystal's structure and ground state.", "r²SCAN puts grey tin, the reference for Sn, about 0.1 eV per atom too far below white tin, the metal (against the real difference in Mehl et al., arXiv:2010.07168). So a metal's formation energy can be about 0.1 eV too high for each Sn atom, as our fit to measured intermetallics also finds, with a wide scatter. That changes its energy above the hull only where elemental Sn is a competing phase."], "structure": {"cell": {"a": 3.96, "c": 9.655}, "sites": [["In", "2g", 0, 0, 0.3265], ["In", "2h", 0.5, 0.5, 0.1569], ["Ga", "1a", 0, 0, 0], ["Sn", "1d", 0.5, 0.5, 0.5]], "relaxed_in": "r²SCAN", "starting_structure": "a calculated one from the Alexandria database"}, "values": {"mean_charges_e": {"In": 0.07, "Ga": -0.15, "Sn": -0.14}, "mean_basin_volumes_Å3": {"In": 25.1, "Ga": 22.8, "Sn": 28.1}}, "ground_state": {"method": "r²SCAN", "program": "our DFT code", "energy_above_hull_meV_per_atom": 105, "magnetic_order": "none"}, "run_times": {"this_property": ["Our DFT code, r²SCAN single point with Bader charges (6 atoms, 588 k-points): 12 s on 4 vCPUs (AMD EPYC)."]}}